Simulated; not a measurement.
{"formula": "C12H8ClNO2S2", "space_group": "P-1", "property": "band gap", "method": {"name": "HSE06, without phonons or spin–orbit coupling, but for the values that name the coupling", "program": "dft", "known_error": ""}, "notes": ["HSE06's band edges were sought on its k-mesh, at points where the ground state's bands lie at or near their edges, and where its own levels pointed to a narrower gap. So a place that symmetry doesn't fix is usually taken from those bands, and is only rough.", "Coordinates of k are in the reciprocal axes of the conventional cell."], "structure": {"cell": {"a": 6.868, "b": 7.743, "c": 11.32, "alpha": 81.56, "beta": 80.1, "gamma": 84.41}, "sites": [["C", "2i", 0.0136, 0.2128, 0.4052], ["C", "2i", 0.039, 0.2942, 0.6336], ["C", "2i", 0.1414, 0.6806, 0.4091], ["C", "2i", 0.1539, 0.721, 0.5237], ["C", "2i", 0.192, 0.1873, 0.4492], ["C", "2i", 0.2069, 0.2277, 0.5625], ["C", "2i", 0.229, 0.9055, 0.8813], ["C", "2i", 0.2394, 0.0597, 0.9264], ["C", "2i", 0.2411, 0.7461, 0.9564], ["C", "2i", 0.2605, 0.0529, 0.0473], ["C", "2i", 0.2674, 0.736, 0.078], ["C", "2i", 0.2746, 0.8947, 0.1212], ["H", "2i", 0.006, 0.1843, 0.3154], ["H", "2i", 0.0512, 0.3316, 0.7204], ["H", "2i", 0.2105, 0.9041, 0.7885], ["H", "2i", 0.231, 0.1846, 0.8697], ["H", "2i", 0.2687, 0.1727, 0.0845], ["H", "2i", 0.293, 0.6992, 0.5588], ["H", "2i", 0.2952, 0.8939, 0.2139], ["H", "2i", 0.3481, 0.2098, 0.5946], ["O", "2i", 0.2139, 0.5977, 0.7982], ["O", "2i", 0.2207, 0.4505, 0.9756], ["N", "2i", 0.2242, 0.5897, 0.906], ["S", "2i", 0.2888, 0.5324, 0.1723], ["S", "2i", 0.3664, 0.6002, 0.3251], ["Cl", "2i", 0.4026, 0.1096, 0.3578]], "relaxed_in": "r²SCAN+rVV10", "starting_structure": "a measured one from the Crystallography Open Database"}, "values": {"band_gap_eV": 2.45, "gap_type": "indirect", "valence_top_at": "zone-boundary point k = (0, 0.5, 0.5)", "conduction_bottom_at": "near k = (−0.28, 0.3, 0.39)", "least_direct_gap_eV": 2.48, "least_direct_gap_at": "near k = (−0.29, 0.39, 0.24)", "band_gap_with_spin_orbit_eV": 2.44}, "ground_state": {"method": "r²SCAN+rVV10", "program": "dft", "energy_above_hull_meV_per_atom": 387, "band_gap_eV": 1.67, "magnetic_order": "none"}, "notes_on_the_results": {"notes": ["At their nearest, the two edges' k-points lie 0.29 Å⁻¹ apart.", "The gap with spin–orbit coupling is HSE06's, less the 0.01 eV that the coupling takes from the gap in r²SCAN on this structure."]}, "run_times": {"this_property": ["HSE06 single point with band energies (52 atoms, 18 k-points, bands at 8 k-points): 55 s on 32 vCPUs (Intel Xeon).", "r²SCAN single point, 2 runs (52 atoms): 11 s (80 k-points) and 12 s (18 k-points) on 16 vCPUs.", "r²SCAN single point with band energies, 2 runs (52 atoms, 18 k-points): 18 s (bands at 23 k-points) and 30 s (bands at 74 k-points) on 16 vCPUs (Intel Xeon).", "r²SCAN+SOC single point with band energies (52 atoms, 18 k-points, with a search for the band edges over many further k-points): 44 s on 16 vCPUs (Intel Xeon).", "Together these used 60 vCPU-minutes.", "Of these, the runs added for a study of the band edges with spin–orbit coupling (methods run: r²SCAN, r²SCAN+SOC) used 31 vCPU-minutes.", "A calculation may also rest on runs that weren't added for it."]}}